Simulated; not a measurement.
{"formula": "FeTe2", "space_group": "Pa-3", "property": "surface energy and work function", "of": {"face": "(1 1 1)", "termination": "3 Te, with Te at 0.94 Å beneath it as cut"}, "method": {"name": "r²SCAN on a slab", "program": "dft", "known_error": "In our r²SCAN tests on four faces of Fe and Ni, work functions were 0.25 to 1.0 eV too low, and Fe's mean surface energy matched measurement; other magnets' are untested."}, "notes": ["The slab was started in the crystal's magnetic order, and no other was tried at the face.", "The surface stress is rough: in our test on one face of a metal, it went from 0.8 to 1.9 N/m with the mesh and the thickness.", "The moments are sizes, for each element's outermost atoms, however deep those lie. Each is within a sphere whose radius is about 0.4 of its atom's shortest bond, so a change in that bond at the face changes the value by that alone.", "The cut breaks 7.8 Fe–Te (2.75 to 2.79 Å) and 5.2 Te–Te (2.83 Å) bonds per nm², for the two new faces together.", "The slab is bare and stoichiometric. A learned potential (PET-OMat) chose its cut and starting positions, from which r²SCAN relaxed it. A reconstruction may have been missed, and no other thickness was tried.", "The values leave out spin–orbit coupling.", "The remaining notes are on the crystal's structure and ground state.", "r²SCAN can give a metal moments that are too large, or that the real one lacks, and can choose the wrong order."], "caution": "The crystal's structure or ground state is in some doubt; see the notes after the results.", "structure": {"cell": {"a": 6.667}, "sites": [["Fe", "4a", 0, 0, 0], ["Te", "8c", 0.3775, 0.3775, 0.3775]], "relaxed_in": "r²SCAN", "starting_structure": "a calculated one from the Materials Project", "slab": {"atoms": 36, "thickness_A": 11.5, "surface_cell": {"a": 9.42, "b": 9.42, "gamma": 60.2}}}, "values": {"surface_energy_J_per_m2": 0.57, "work_function_eV": 5.24, "tensile_surface_stress_averaged_over_directions_N_per_m": 1.0, "outer_atoms_move_out_from_slab_middle_A": {"Te": {"least": -0.27, "greatest": -0.11}}, "moment_within_spheres_of_topmost_atoms_μB": {"Fe": 3.21}, "their_moment_within_spheres_in_the_crystal_μB": {"Fe": 3.18}}, "ground_state": {"method": "r²SCAN", "program": "dft", "energy_above_hull_meV_per_atom": 47, "magnetic_order": "antiferromagnetic"}, "notes_on_the_results": {"notes": ["The remaining notes are on the crystal's structure and ground state.", "Another structure of this formula, one from the Materials Project in space group Pnnm, lies 23 meV per atom below the crystal.", "In its magnetic order, a distortion strains the crystal by up to 0.4% and shifts atoms by up to 0.03 Å, which is averaged out in the structure that is given."]}, "run_times": {"this_property": ["The learned potential PET-OMat, first guess at the structure, which DFT may not use (12 atoms): 11 s on 4 vCPUs (Intel Xeon).", "The learned potential PET-OMat, screening and relaxations of candidate slabs, 4 runs (at most 96 atoms): from 59 s (1 face) to 5.1 min (8 faces) on 16 vCPUs, summing to 8.8 min.", "r²SCAN relaxation in a fixed cell, 4 runs (spin-polarised, cell with vacuum): from 2.4 min (24 atoms, 36 k-points, 5 steps) to 7.7 min (36 atoms, 24 k-points, 8 steps) on 16 vCPUs, summing to 22 min.", "r²SCAN single point, 7 runs (spin-polarised): from 57 s (12 atoms, 756 k-points) to 6.1 min (36 atoms, 36 k-points, cell with vacuum) on 16 vCPUs (AMD EPYC), summing to 19 min.", "Together these used 13 vCPU-hours.", "These runs were for 4 cuts of its faces together."]}}